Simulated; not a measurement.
{"formula": "C18H14Br4", "space_group": "P-1", "property": "orbital make-up of the electronic states", "method": {"name": "r²SCAN+rVV10, with Löwdin's projections of the states", "program": "our DFT code", "known_error": "In our tests on 61 crystals, our DFT code and VASP agreed within 0.05 eV on a centre and 1 point on a share nine times in ten, but another choice of orbitals often changes a share by 10 to 60% of itself, and typically moves a centre by 0.1 eV, or by 0.3 for an early metal's d and 0.7 for a metal's p."}, "notes": ["Our DFT code projects the states on free atoms' orbitals, made orthogonal by Löwdin's method, and our own script averages over energy, so counts and shares are approximate.", "A shell's centre is the mean energy of the middle 80% of its filled states, over all its element's atoms, and its marks are the means around their 10% and 90% points. Its count includes its share of the bonds, so a formally empty shell has one too.", "Energies are from the valence-band top, and states are counted down to −12 eV, or −17 for C 2p and Br 4p. A shell may have gaps between its marks, so its centre is a mean and needn't be a level. Weight in a distant band can pull a mark far out, and the centre too.", "The shares of the highest filled and the lowest empty state are means over any states that are degenerate with them. Those within 0.3 eV can differ, since a flatter band nearby can outweigh that state.", "The rest of the states lies in shells that aren't named, such as most elements' outer s, or in no orbital, as between the atoms.", "These states are calculated without spin–orbit coupling, which would split Br 4p.", "The remaining notes are on the crystal's structure and ground state.", "In a crystal of molecules, the gap in r²SCAN+rVV10 was typically 35 to 45% narrower than by G₀W₀ in our tests."], "structure": {"cell": {"a": 8.222, "b": 9.382, "c": 11.055, "alpha": 86.99, "beta": 85.08, "gamma": 77.71}, "sites": [["C", "2i", 0.0267, 0.0721, 0.2855], ["C", "2i", 0.0665, 0.774, 0.7105], ["C", "2i", 0.1204, 0.1937, 0.2992], ["C", "2i", 0.1382, 0.5172, 0.1751], ["C", "2i", 0.1595, 0.3205, 0.4899], ["C", "2i", 0.1499, 0.6604, 0.1917], ["C", "2i", 0.1807, 0.1937, 0.4244], ["C", "2i", 0.2146, 0.3134, 0.6058], ["C", "2i", 0.2447, 0.2444, 0.2043], ["C", "2i", 0.263, 0.062, 0.4754], ["C", "2i", 0.2567, 0.4008, 0.219], ["C", "2i", 0.2952, 0.1809, 0.6565], ["C", "2i", 0.2801, 0.6891, 0.2524], ["C", "2i", 0.3012, 0.1828, 0.0791], ["C", "2i", 0.3208, 0.0554, 0.5904], ["C", "2i", 0.3863, 0.4308, 0.28], ["C", "2i", 0.3983, 0.5738, 0.2969], ["C", "2i", 0.4088, 0.1347, 0.1804], ["H", "2i", 0.014, 0.0018, 0.3652], ["H", "2i", 0.0347, 0.02, 0.1997], ["H", "2i", 0.0374, 0.4964, 0.1263], ["H", "2i", 0.0571, 0.7493, 0.1563], ["H", "2i", 0.0983, 0.4242, 0.4507], ["H", "2i", 0.1935, 0.4116, 0.6574], ["H", "2i", 0.2809, 0.9627, 0.4257], ["H", "2i", 0.2904, 0.8009, 0.2637], ["H", "2i", 0.3361, 0.1764, 0.7475], ["H", "2i", 0.3841, 0.9513, 0.6278], ["H", "2i", 0.4125, 0.0246, 0.2167], ["H", "2i", 0.4785, 0.342, 0.3157], ["H", "2i", 0.5005, 0.5946, 0.3445], ["H", "2i", 0.4744, 0.8289, 0.8221], ["Br", "2i", 0.1631, 0.6941, 0.8594], ["Br", "2i", 0.2139, 0.7061, 0.5697], ["Br", "2i", 0.2126, 0.0382, 1.0013], ["Br", "2i", 0.3805, 0.3119, 0.9563]], "relaxed_in": "r²SCAN+rVV10", "starting_structure": "a measured one from the Crystallography Open Database"}, "values": {"filled_shells": {"C 2p": {"electrons_per_atom": 3.1, "centre_eV": null, "lower_mark_eV": null, "upper_mark_eV": -0.6}, "H 1s": {"electrons_per_atom": 0.7, "centre_eV": -5.55, "lower_mark_eV": -9.6, "upper_mark_eV": -2.6}, "Br 4p": {"electrons_per_atom": 5.0, "centre_eV": -2.02, "lower_mark_eV": -5.6, "upper_mark_eV": -0.6}}, "shares_within_0.3_eV_of_the_valence_band_top_percent": {"C 2p": 79, "Br 4p": 19, "the rest": 1}, "shares_within_0.3_eV_of_the_conduction_band_bottom_percent": {"Br 4p": 34, "C 2p": 33, "H 1s": 1, "the rest": 32}, "shares_of_the_highest_filled_state_percent": {"C 2p": 83, "Br 4p": 16, "the rest": 1}, "shares_of_the_lowest_empty_state_percent": {"Br 4p": 35, "C 2p": 32, "the rest": 32}}, "ground_state": {"method": "r²SCAN+rVV10", "program": "our DFT code", "energy_above_hull_meV_per_atom": 226, "magnetic_order": "none"}, "notes_on_the_results": {"notes": ["Part of C 2p lies far down, among the s bands, which pull its lower mark down to −11.4 eV, and can pull its centre too, which comes out at −4.82 eV, so neither is given as a value.", "The remaining notes are on the crystal's structure and ground state.", "Its volume ends 6% smaller than in the measured structure from which it began. The calculation leaves out thermal and zero-point expansion."]}, "run_times": {"this_property": ["Our DFT code, r²SCAN+rVV10 single point with density of states (72 atoms, 3×3×3 k-mesh, 210-point k-mesh for the density of states): 3.2 min on 16 vCPUs (Intel Xeon)."]}}